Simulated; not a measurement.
{"formula": "Ta3Sb", "space_group": "P4/mmm", "property": "Bader charges", "method": {"name": "r²SCAN, with Bader's analysis of the density", "program": "our DFT code", "known_error": "In our tests on over 100 crystals, our DFT code's and VASP's mean charges of an element differed by 0.01 e in the median, and by about 0.3 e at most, in perchlorates, where our DFT code's match a calculation with all the electrons."}, "notes": ["Sites are numbered by element in the order of the structure's list, and are given only where an element's atoms differ by 0.05 e or more.", "A Bader charge is not an oxidation state: in a salt it's usually smaller, and in an alloy it also counts how the atoms share the space.", "Our own script averages the atoms' charges, and gives any maximum of the density on a bond between two like atoms of a non-metal or metalloid to those atoms.", "Electrons between the atoms, as in an electride, count as an atom's unless the density has a maximum there.", "The values leave out spin–orbit coupling."], "caution": "The crystal's structure or ground state is in some doubt; see the notes after the results.", "values": {"mean_charges_e": {"Ta": 0.29, "Sb": -0.88}, "charges_of_unlike_sites_e": {"Ta1": 0.17, "Ta2": 0.35}, "mean_basin_volumes_Å3": {"Ta": 17.5, "Sb": 22.4}}, "structure": {"cell": {"a": 3.543, "c": 5.968}, "sites": [["Ta", "1a", 0, 0, 0], ["Ta", "2h", 0.5, 0.5, 0.2444], ["Sb", "1b", 0, 0, 0.5]], "relaxed_in": "r²SCAN", "starting_structure": "a calculated one from the Alexandria database"}, "ground_state": {"method": "r²SCAN", "program": "our DFT code", "energy_above_hull_meV_per_atom": 101, "magnetic_order": "none"}, "notes_on_the_results": {"notes": ["The remaining notes are on the crystal's structure and ground state.", "The crystal lies 101 meV per atom above another structure of this formula, a measured one (COD 1538657) in space group Pm-3n."]}, "run_times": {"this_property": ["Our DFT code, r²SCAN single point with Bader charges (4 atoms, 2,704 k-points): 39 s on 4 vCPUs (Intel Xeon)."]}}